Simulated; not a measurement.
{"formula": "Zr2PtN", "space_group": "Cmcm", "property": "electric field gradients and quadrupole couplings", "method": {"name": "r²SCAN", "program": "dft", "known_error": "In our tests on 74 crystals, 83 quadrupole couplings of various elements lay typically 10% from the measured ones, and within 25% four times in five, though small ones can be far off."}, "notes": ["The gradients are for atoms at rest. Vzz is the tensor's principal value of largest size. A coupling is the size of eQVzz/h, for the isotope's tabulated quadrupole moment Q (Stone, IAEA, INDC(NDS)-0833, 2021). A site's number counts its element's sites in the structure's order.", "Spin–orbit coupling is left out, which can move the gradients at and beside Pt. In our tests it moved some heavy elements' by next to nothing, and Bi's in Bi₂Se₃ by over half."], "caution": "Some of these results are doubtful; see the notes after them.", "structure": {"cell": {"a": 3.219, "b": 16.865, "c": 4.557}, "sites": [["Zr", "4c", 0, 0.0996, 0.25], ["Zr", "4c", 0, 0.2901, 0.25], ["Pt", "4c", 0, 0.4537, 0.25], ["N", "4c", 0, 0.6975, 0.25]], "relaxed_in": "r²SCAN", "starting_structure": "a calculated one from the Alexandria database"}, "values": {"sites": {"Zr1": {"Vzz_1e21_V_per_m2": 1.79, "asymmetry": 0.63, "isotope": "91Zr", "quadrupole_coupling_size_MHz": 7.62, "highest_NQR_line_MHz": 2.14}, "Zr2": {"Vzz_1e21_V_per_m2": 3.97, "asymmetry": 0.22, "isotope": "91Zr", "quadrupole_coupling_size_MHz": 16.9, "highest_NQR_line_MHz": 5.02}, "Pt": {"Vzz_1e21_V_per_m2": null}, "N": {"Vzz_1e21_V_per_m2": 0.6, "asymmetry": 0.3, "Vzz_axis": "along a", "isotope": "14N", "quadrupole_coupling_size_MHz": 0.297, "highest_NQR_line_MHz": 0.245}}}, "ground_state": {"method": "r²SCAN", "program": "dft", "energy_above_hull_meV_per_atom": 115, "magnetic_order": "none"}, "notes_on_the_results": {"notes": ["In 10²¹ V/m², Vzz comes out as +15.6 (asymmetry 0.55) at Pt. That isn't given as a value, since it's what is left of large parts that cancel, on which our codes have disagreed.", "By Löwdin's projections, N's p orbital along the axis of Vzz holds 1.39 electrons, and the two across it 1.41 each on average. These counts move charge from anions to cations, so they compare only between sites with like neighbours, and to about 0.03 electron. In our tests an imbalance of under 0.2 electron followed the gradient poorly.", "At Zr1 and Zr2, a coarser mesh of k-points may change the gradient by up to a quarter, or by 0.04 × 10²¹ V/m² where it is small."]}, "run_times": {"this_property": ["r²SCAN single point with electric field gradients, 2 runs (8 atoms): 17 s (3,240 k-points) and 18 s (1,440 k-points) on 16 vCPUs (Intel Xeon).", "r²SCAN single point (8 atoms, 825 k-points): 19 s on 4 vCPUs (Intel Xeon).", "Together these used 11 vCPU-minutes."]}}